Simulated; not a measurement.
{"formula": "Ba3BiTe", "space_group": "P2_1/m", "property": "electric field gradients and quadrupole couplings", "method": {"name": "r²SCAN+rVV10", "program": "dft", "known_error": "In our tests on 74 crystals, none a known magnet or with a U, 83 quadrupole couplings lay typically 10% from the measured ones, but small ones can be far off, and in four salts with nearly degenerate d orbitals Fe's Mössbauer splittings were mostly 1.6 to 3 times too large."}, "notes": ["The gradients are for atoms at rest. Vzz is the tensor's principal value of largest size. A coupling is the size of eQVzz/h, for the isotope's tabulated quadrupole moment Q (Stone, IAEA, INDC(NDS)-0833, 2021, and for Bi arXiv:2503.19488). A site's number counts its element's sites in the structure's order. The gradients are calculated with harder PAW data than usual, which can change the gradients at elements other than Bi by about a tenth.", "Spin–orbit coupling is left out, which can move the gradients at and beside Bi and Te. In our tests it moved some heavy elements' by next to nothing, and Bi's in Bi₂Se₃ by over half.", "The remaining notes are on the crystal's structure and ground state.", "r²SCAN+rVV10 can give a metal moments that are too large, or that the real one lacks, and can choose the wrong order."], "caution": "Some of these results are doubtful; see the notes after them.", "values": {"sites": {"Ba1": {"Vzz_1e21_V_per_m2": 9.86, "asymmetry": 0.18, "isotope": "137Ba", "quadrupole_coupling_size_MHz": 56.3, "highest_NQR_line_MHz": 28.3}, "Ba2": {"Vzz_1e21_V_per_m2": -11.3, "asymmetry": 0.87, "isotope": "137Ba", "quadrupole_coupling_size_MHz": 64.6, "highest_NQR_line_MHz": 36.1}, "Ba3": {"Vzz_1e21_V_per_m2": 8.69, "asymmetry": 0.19, "isotope": "137Ba", "quadrupole_coupling_size_MHz": 49.6, "highest_NQR_line_MHz": 24.9}, "Bi": {"Vzz_1e21_V_per_m2": -17.3, "asymmetry": 0.09, "Vzz_axis": "along b", "isotope": "209Bi", "quadrupole_coupling_size_MHz": 177, "highest_NQR_line_MHz": 29.4}, "Te": {"Vzz_1e21_V_per_m2": 1.56, "asymmetry": 0.51}}}, "structure": {"cell": {"a": 10.205, "b": 4.824, "c": 10.245, "beta": 103.38}, "sites": [["Ba", "2e", 0.0813, 0.25, 0.3227], ["Ba", "2e", 0.2886, 0.25, 0.0135], ["Ba", "2e", 0.5945, 0.25, 0.3621], ["Bi", "2e", 0.6728, 0.25, 0.7235], ["Te", "2e", 0.1655, 0.25, 0.6704]], "relaxed_in": "r²SCAN+rVV10", "starting_structure": "a calculated one from the Alexandria database"}, "ground_state": {"method": "r²SCAN+rVV10", "program": "dft", "energy_above_hull_meV_per_atom": 110, "magnetic_order": "ferromagnetic", "kind_of_order_is_decided_in_this_method": false}, "notes_on_the_results": {"notes": ["The run for the nuclei lost most of the crystal's weak moments, so its values aren't those of the magnetic state.", "At Bi, a coarser mesh of k-points changes the gradient by 8%.", "By Löwdin's projections, Bi's p orbital along the axis of Vzz holds 1.34 electrons, and the two across it 1.32 each on average. These counts move charge from anions to cations, so they compare only between sites with like neighbours, and to about 0.03 electron. In our tests an imbalance of under 0.2 electron followed the gradient poorly.", "At Ba1, Ba2, Ba3 and Te, a coarser mesh of k-points may change the gradient by up to a quarter, or by 0.04 × 10²¹ V/m² where it is small.", "Where the asymmetry is near 1, Vzz's sign and axis say little.", "The remaining notes are on the crystal's structure and ground state.", "The magnetic order is undecided, since a rougher run with opposed spins, which are slight within the atomic spheres, ended near or below parallel spins and wasn't followed up.", "Spin–orbit coupling takes the ground state's density of states at the Fermi level from 0.25 to 0.18 per eV per atom."]}, "run_times": {"this_property": ["r²SCAN+rVV10 single point with electric field gradients, 2 runs (10 atoms, spin-polarised, 800 eV cutoff): 8.5 min (400 k-points) and 45 min (832 k-points) on 16 vCPUs.", "r²SCAN+rVV10 single point (10 atoms, 180 k-points, spin-polarised): 95 s on 16 vCPUs (AMD EPYC).", "Together these used 15 vCPU-hours."]}}